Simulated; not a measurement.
{"formula": "Ca2Sn", "space_group": "Fm-3m", "property": "Seebeck coefficient against doping and temperature", "of": {"carriers": "holes"}, "method": {"name": "Boltzmann equation at a constant relaxation time, on HSE06's bands with spin–orbit coupling, as our own script fitted them to its levels and r²SCAN's", "program": "The DFT code and BoltzTraP2 26.3.1", "known_error": "In our tests on 16 doped crystals with gaps under 1 eV in r²SCAN, it missed 66 measured coefficients by 20 μV/K in the median, and nine in ten by under 70."}, "notes": ["BoltzTraP2 interpolated the bands from 100 k-points that symmetry leaves distinct, and misses further points near the edges by about 1 meV.", "Each mass is that of one parabolic band with as many holes and the same conductivity or Seebeck coefficient. Those are of the holes alone, and count the undoped crystal's own among them.", "While one sign of carrier conducts, the coefficient depends on how the relaxation time changes with energy, and not on its length. The second set of values has scattering in proportion to the density of states, which in doped crystals missed measurements by more, nearly always falling short, and sometimes had the wrong sign.", "Doping only moves the Fermi level in the static crystal's bands, which is crude at 10²¹ per cm³. Phonon drag and polarons are left out, and whether the crystal can be so doped or so heated isn't calculated.", "The remaining notes are on the crystal's structure and ground state.", "With spin–orbit coupling a gap in r²SCAN is usually too narrow, so it needn't be nearer the real one than the gap without."], "caution": "Some of these results are doubtful; see the notes after them.", "structure": {"cell": {"a": 7.544}, "sites": [["Ca", "8c", 0.25, 0.25, 0.25], ["Sn", "4a", 0, 0, 0]], "relaxed_in": "r²SCAN", "starting_structure": "a calculated one from the Alexandria database"}, "values": {"net_doping_per_cm3": [1e+18, 1e+19, 1e+20, 1e+21], "seebeck_coefficient_microvolt_per_K": {"300 K": [656, 458, 270, 135], "600 K": [795, 607, 411, 229], "900 K": [-299, 531, 471, 280]}, "seebeck_coefficient_with_scattering_by_density_of_states_microvolt_per_K": {"300 K": [561, 363, 171, 18], "600 K": [597, 501, 307, 135], "900 K": [-545, -173, 388, 228]}, "conductivity_over_relaxation_time_1e18_per_ohm_m_s": {"300 K": [0.019, 0.19, 1.8, 12], "600 K": [0.01, 0.1, 0.98, 8.7], "900 K": [0.061, 0.088, 0.78, 7.5]}, "undoped_seebeck_coefficient_microvolt_per_K": {"600 K": -599, "900 K": -430}, "undoped_seebeck_coefficient_with_scattering_by_density_of_states_microvolt_per_K": {"600 K": -784, "900 K": -526}, "undoped_conductivity_over_relaxation_time_1e18_per_ohm_m_s": {"600 K": 0.0021, "900 K": 0.08}, "undoped_carriers_of_each_sign_per_cm3": {"600 K": 2.8e+16, "900 K": 1.2e+18}, "fermi_level_below_the_valence_band_top_eV": {"300 K": [-0.13, -0.07, -0.01, 0.06], "600 K": [-0.35, -0.24, -0.12, 0.01], "900 K": [-0.55, -0.42, -0.24, -0.05]}, "conductivity_mass_in_electron_masses": {"300 K": [1.5, 1.5, 1.6, 2.4], "600 K": [2.8, 2.8, 2.9, 3.2], "900 K": [3.6, 3.6, 3.6, 3.8]}, "seebeck_mass_in_electron_masses": {"300 K": [3.5, 3.5, 3.7, 5.3], "600 K": [5.6, 5.6, 5.7, 6.2], "900 K": [6.1, 6.1, 6.1, 6.2]}, "highest_power_factor_over_relaxation_time_1e10_W_per_m_K2_s": {"300 K": 21, "600 K": 46, "900 K": 58}, "doping_at_that_power_factor_per_cm3": {"300 K": 1e+21, "600 K": 1e+21, "900 K": 1e+21}, "seebeck_coefficient_at_that_power_factor_microvolt_per_K": {"300 K": 135, "600 K": 229, "900 K": 280}, "gap_of_these_bands_eV": 0.93}, "ground_state": {"method": "r²SCAN", "program": "dft", "energy_above_hull_meV_per_atom": 12, "magnetic_order": "none"}, "notes_on_the_results": {"notes": ["The bands are r²SCAN's, corrected by a fit to HSE06's own levels at 56 k-points. Near the edges the fit misses a point that is left out of it by about 2 meV, on average.", "The bands have a gap of 0.93 eV, against a gap of 0.79 eV in r²SCAN with spin–orbit coupling.", "Within 0.3 eV of their top, the valence bands have maxima at L (4 valleys), at Γ (one valley, 0.19 eV lower) and at L (4 valleys, 0.24 eV lower). Valleys with a barrier of under 15 meV between them count as one.", "The undoped crystal's own electrons and holes change the coefficient by 10 μV/K or more up to 10¹⁸ per cm³ at 600 K and up to 10¹⁹ at 900 K, and the second set's often at heavier doping and lower temperature too. Those values, of which some even have their sign reversed, hang on the gap, and on giving electrons and holes the same relaxation time.", "The undoped values hang on the gap, and the coefficient above all on the assumption that electrons and holes have the same relaxation time. At 600 K they hold only for a perfect crystal, since a real one's defects can outnumber so few carriers. At 300 K the gap is too wide for the sums to give them.", "The highest power factor is sought among the dopings of 10¹⁷ to 10²¹ per cm³ that give the coefficient the carriers' own sign, and leave the Fermi level within 0.5 eV of the gap. At 300, 600 and 900 K it is still rising at one of those limits.", "The remaining notes are on the crystal's structure and ground state.", "The crystal lies 12 meV per atom above another structure of this formula, one from the Materials Project in space group Pnma.", "At its size, the gap in r²SCAN is typically 20 to 40% too narrow, by our tests, and can be under half the real one."]}, "run_times": {"this_property": ["r²SCAN+SOC single point with band energies, 6 runs (3 atoms, 6×6×6 k-mesh): from 8 s (bands at 15 k-points) to 20 s (bands at 90 k-points) on 4 vCPUs (Intel Xeon), summing to 81 s.", "Gaussian-process model of a hybrid's correction to the bands, 3 runs: 1 to 2 s each on 4 vCPUs, summing to 4 s.", "HSE06+SOC single point with band energies, 2 runs (3 atoms, 4×4×4 k-mesh, light settings): 47 s (bands at 20 k-points) and 51 s (bands at 28 k-points) on 16 vCPUs (Intel Xeon).", "BoltzTraP2, band interpolation and Boltzmann transport (3 atoms, 5 bands, 100 irreducible k-points): 4 s on 4 vCPUs (AMD EPYC).", "BoltzTraP2, band interpolation and search for valleys (3 atoms, 5 bands, 100 irreducible k-points): 2 s on 4 vCPUs (AMD EPYC).", "Together these used 32 vCPU-minutes."]}}